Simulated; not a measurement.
{"formula": "Na3(HSO4)(SO4)", "space_group": "P2_1/c", "property": "surface energy and band edges", "of": {"face": "(1 0 -1)", "terminations": ["H, with half a plane of O at 0.69 Å, SO2 (out of NaS2O4) at 1.85 Å, half a plane of O at 3.09 Å and 2 Na at 3.48 Å beneath it as cut", "H, with Na at 0.15 Å, half a plane of O at 0.32 Å, 2 O at 0.67 Å, NaSO2 (out of NaS2O4) at 1.54 Å, NaS2O4 at 1.83 Å, half a plane of O at 2.70 Å, 2 O at 3.06 Å, Na at 3.20 Å and 2 Na at 3.48 Å beneath it as cut"]}, "method": {"name": "r²SCAN on a slab", "program": "dft"}, "notes": ["The cut isn't flat, but goes round some atoms.", "The cut breaks 17.1 Na–O (2.21 to 2.56 Å) and 3.0 H–O (1.37 Å) bonds per nm², for the two new faces together.", "The slab's two sides differ, so its energy and stress are their means, and any pair of numbers is in the order of the terminations.", "The slab is bare and stoichiometric. A learned potential (PET-OMat) chose its cut and starting positions, from which r²SCAN relaxed it, with its middle held.", "The remaining notes are on the crystal's structure and ground state.", "The gap in r²SCAN is typically 20 to 30% too narrow, by our tests."], "caution": "Some of these results are doubtful; see the notes after them.", "structure": {"cell": {"a": 8.673, "b": 9.616, "c": 9.081, "beta": 108.7}, "sites": [["Na", "2a", 0, 0, 0], ["Na", "2d", 0.5, 0, 0.5], ["Na", "4e", 0.1129, 0.1556, 0.3715], ["Na", "4e", 0.2354, 0.0029, 0.7734], ["H", "4e", 0.3993, 0.7326, 0.3817], ["S", "4e", 0.1351, 0.679, 0.9043], ["S", "4e", 0.3593, 0.1922, 0.1424], ["O", "4e", 0.0361, 0.5923, 0.7734], ["O", "4e", 0.09, 0.673, 0.3733], ["O", "4e", 0.1125, 0.6326, 0.05], ["O", "4e", 0.2441, 0.1254, 0.006], ["O", "4e", 0.3108, 0.6626, 0.9187], ["O", "4e", 0.3402, 0.1426, 0.2869], ["O", "4e", 0.3474, 0.1555, 0.6268], ["O", "4e", 0.4668, 0.6496, 0.3534]], "relaxed_in": "r²SCAN", "starting_structure": "a measured one from the Crystallography Open Database", "slab": {"atoms": 112, "thickness_A": 14.4, "surface_cell": {"a": 9.62, "b": 10.35, "gamma": 90.0}}}, "values": {"mean_surface_energy_J_per_m2": null, "ionisation_energy_eV": null, "electron_affinity_eV": null}, "ground_state": {"method": "r²SCAN", "program": "dft", "energy_above_hull_meV_per_atom": 0, "magnetic_order": "none"}, "notes_on_the_results": {"notes": ["More than 3.5 Å below the face, neighbouring atoms move 1.5 Å against each other as the slab relaxes, so it may no longer be a piece of this crystal. So its figures are unreliable, and none is given as a value."], "on_the_method": {"known_error": "None applies, since it gives no value."}}, "run_times": {"this_property": ["The learned potential PET-OMat, first guess at the structure, which DFT may not use (56 atoms): 16 s on 4 vCPUs (AMD EPYC).", "The learned potential PET-OMat, screening and relaxations of candidate slabs, 4 runs: from 6.8 min (at most 128 atoms, 1 face) to 14 min (at most 128 atoms, 8 faces) on 16 vCPUs, summing to 43 min.", "r²SCAN relaxation in a fixed cell, 9 runs (4 k-points, cell with vacuum): from 96 s (112 atoms, 8 steps) to 4.8 min (168 atoms, 12 steps) on 16 vCPUs (Intel Xeon), summing to 26 min.", "r²SCAN single point, 19 runs: from 13 s (56 atoms, 24 k-points) to 3.4 min (168 atoms, 9 k-points, cell with vacuum) on 16 vCPUs (Intel Xeon), summing to 30 min.", "r²SCAN single point with band energies, 5 runs: from 11 s (56 atoms, 12 k-points, bands at 1 k-point) to 11 min (168 atoms, 9 k-points, bands at 17 k-points, cell with vacuum) on 16 vCPUs, summing to 27 min.", "r²SCAN single point with band energies (56 atoms, 8 k-points, bands at 1 k-point): 33 s on 4 vCPUs (Intel Xeon).", "HSE06 single point (56 atoms, 8 k-points): 44 s on 32 vCPUs (Intel Xeon).", "HSE06 single point, 3 runs (112 atoms, 4 k-points, cell with vacuum): 3.1 to 4.3 min each on 16 vCPUs (Intel Xeon), summing to 11 min.", "Together these used 37 vCPU-hours.", "These runs were for 5 cuts of its faces together."]}}